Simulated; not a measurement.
{"formula": "HgZnO2", "space_group": "Pna2_1", "property": "orbital make-up of the electronic states", "method": {"name": "r²SCAN, with Löwdin's projections of the states", "program": "our DFT code", "known_error": "In our tests on 61 crystals, our DFT code and VASP agreed within 0.05 eV on a centre and 1 point on a share nine times in ten, but another choice of orbitals often changes a share by 10 to 60% of itself, and typically moves a centre by 0.1 eV, or by 0.3 for an early metal's d and 0.7 for a metal's p."}, "notes": ["Our DFT code projects the states on free atoms' orbitals, made orthogonal by Löwdin's method, and our own script averages over energy, so counts and shares are approximate.", "A shell's centre is the mean energy of the middle 80% of its filled states, over all its element's atoms, and its marks are the means around their 10% and 90% points. Its count includes its share of the bonds, so a formally empty shell has one too.", "What a shell has below the lowest energy that is counted, as in the 2s bands of N, O and F, is left out, so its count can be short.", "In our tests against measurement (in arXiv:1505.05245 and arXiv:2007.11150), r²SCAN put the d states of Zn and Cd 1.6 to 3.2 eV too high.", "Energies are from the valence-band top, and states are counted down to −12 eV, or −17 for Hg 5d and Zn 3d. A shell may have gaps between its marks, so its centre is a mean and needn't be a level. Weight in a distant band can pull a mark far out, and the centre too.", "The shares of the highest filled and the lowest empty state are means over any states that are degenerate with them. Those within 0.3 eV can differ, since a flatter band nearby can outweigh that state.", "These states are calculated without spin–orbit coupling, which would split Hg 5d.", "The remaining notes are on the crystal's structure and ground state.", "The gap of an oxide of Zn, Cd, In or tetravalent Sn in r²SCAN is often half the real one."], "caution": "Some of these results are doubtful; see the notes after them.", "values": {"filled_shells": {"Hg 5d": {"electrons_per_atom": 9.7, "centre_eV": -5.66, "lower_mark_eV": -6.8, "upper_mark_eV": -3.6}, "Zn 3d": {"electrons_per_atom": 9.9, "centre_eV": -4.25, "lower_mark_eV": -5.3, "upper_mark_eV": -1.9}, "O 2p": {"electrons_per_atom": 5.3, "centre_eV": -2.42, "lower_mark_eV": -6.3, "upper_mark_eV": -0.3}}, "shares_within_0.3_eV_of_the_valence_band_top_percent": {"O 2p": 77, "Zn 3d": 15, "Hg 5d": 5, "the rest": 3}, "shares_within_0.3_eV_of_the_conduction_band_bottom_percent": {"O 2p": 22, "Hg 5d": 13, "Zn 3d": 1, "the rest": 64}, "shares_of_the_highest_filled_state_percent": {"O 2p": 77, "Zn 3d": 16, "Hg 5d": 5, "the rest": 2}, "shares_of_the_lowest_empty_state_percent": {"O 2p": 17, "Hg 5d": 15, "the rest": 68}}, "structure": {"cell": {"a": 5.947, "b": 7.031, "c": 6.069}, "sites": [["Hg", "4a", 0.0263, 0.1271, 0], ["Zn", "4a", 0.065, 0.3777, 0.4041], ["O", "4a", 0.017, 0.4057, 0.0816], ["O", "4a", 0.1072, 0.8523, 0.9519]], "relaxed_in": "r²SCAN", "starting_structure": "a calculated one from the Alexandria database"}, "ground_state": {"method": "r²SCAN", "program": "our DFT code", "energy_above_hull_meV_per_atom": 87, "magnetic_order": "none"}, "notes_on_the_results": {"notes": ["The rest of the states lies in shells that aren't named, such as most elements' outer s, or in no orbital, as between the atoms. At the conduction-band bottom it is so large that the named shells are a poor description. Most metals' empty p shells aren't projected on, so their neighbours' counts and shares take in part of that weight.", "The remaining notes are on the crystal's structure and ground state.", "Another structure of this formula, one built by analogy with a form of HgCdO₂, in space group R-3m, lies 29 meV per atom below the crystal."]}, "run_times": {"this_property": ["Our DFT code, r²SCAN single point with density of states (16 atoms, 80 k-points, 720-point k-mesh for the density of states): 49 s on 16 vCPUs (AMD EPYC)."]}}